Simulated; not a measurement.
{"defect": "interstitial O", "place": "0.7 Å into the amorphous HfO₂ from interface 1, amorphous InGa₃Zn₂O₈ under amorphous HfO₂", "stack": "amorphous HfO₂ on amorphous InGa₃Zn₂O₈", "series": ["interstitial O in a stack of amorphous HfO₂ on amorphous InGa₃Zn₂O₈, by its depth at interface 1, amorphous InGa₃Zn₂O₈ under amorphous HfO₂"], "model": "The clean cell has 260 atoms and is 11.0 × 11.0 Å in the plane. It repeats 14 Å of amorphous InGa₃Zn₂O₈ and 12 Å of amorphous HfO₂, with no vacuum. The periodic stack has 14 Å of amorphous InGa₃Zn₂O₈ and 12 Å of amorphous HfO₂, with two abrupt interfaces and no hydrogen. Both glasses were melted and quenched together, with walls to keep their cations from mixing, on the learned potential NEP89, and then annealed on the learned potential PET-MAD, while a restraint kept the layers from polarising along the normal. This one was chosen from 8 that r²SCAN relaxed, by their energies, gaps, built-in fields and odd coordinations. It was quenched as InGaZnO₄, and Ga then replaced half of the In, evenly in depth and on the sites with fewer neighbours. r²SCAN aged it by keeping whichever of 601 local disturbances lowered it, and relaxed its atoms and its period at a fixed area. The glass rearranged on that replacement, with atoms moving by up to 2.3 Å, so a site may have other neighbours than in the InGaZnO₄ stack. It is one model of many possible local structures.", "method": "Plane-wave PAW DFT in our DFT code, with waves that fade out about a cutoff of 510 eV and end at 561, the one k-point (¼, ¼, ¼) and 0.01 eV of Gaussian smearing. The meta-GGA r²SCAN and the screened hybrid HSE06 each relaxed all the atoms, at a fixed lattice. The learned potential PET-MAD, which knows no charge, relaxed 124 starts near this site and proposed 32 forms. Rough neutral single points, and then the relaxed states' orbitals, suggested which charges could be stable with the Fermi level between about 0.0 and 4.5 eV on HSE06's scale below. No charge past ±4 was tried, nor past ±2 in a cell that differs from the clean one only by an O atom or an added H. r²SCAN relaxed the likeliest forms, and some that were built by rule, with the charge +2, +1, 0, −1 or −2. In each charge that it held, it also relaxed any new form among the lowest two that another learned potential found from those forms and 32 or more distortions. That search had two rounds, whose starts and forms are counted together, repeats included. The second had more and other distortions, and handed up to twice as many forms to r²SCAN. HSE06 relaxed the lowest of them and further starts, with the charge +2, +1, 0, −1 or −2. Each charge's lowest state was then solved again, in every functional, with a free spin and a search for lower electronic states. A charge counts only if it stays at the defect. Its periodic images are removed by this study's own solution of Komsa and Pasquarello's model, with a Gaussian charge and a fitted dipole between layers of calculated permittivity, lined up at the far atoms. As a check, HSE06 relaxed each state again in a cell of twice the area, without that search. A layer's band edges are calculated apart, in the same functional on a k-mesh, and lined up by the potential at its inner atoms. They are the bulk material's, and lack a thin layer's confinement, though a monolayer's are those of the lone sheet. A crystal's have r²SCAN's shift from spin–orbit coupling, which nothing else has, and a glass's lie in the tails of its bands. No energy has vibrations or temperature.", "known_errors": "Against 10 measured levels of dangling bonds at Si and SiC under SiO₂, HSE06 was 0.58 eV off on average (28% of the gap). That failed our check, as it did no better between like cases than predicting no change. On Si its +1/0 levels were on average 0.31 eV too low (28%), and its 0/−1 levels 0.13 eV too high (12%). On SiC those of a C adatom over a second-layer C, which may not be the measured centre, were 2.01 eV too high (62%). Against 46 measured levels of main-group defects in bulk crystals, placed in the middle of such stacks' channels, HSE06 gave a value for 43, and was 0.13 eV off on average (7% of the gap). That missed our marks, but beat predicting no change between like cases. Against 24 measured levels of transition metals placed likewise, HSE06 was 0.18 eV off on average (13% of the gap). That passed our check. Against 9 measured levels in insulators, which are less surely assigned, HSE06 gave a value for 7, and was 0.54 eV off on average (8% of the insulator's calculated gap), mostly too low. That missed our marks, but beat predicting no change between like cases. Against 36 measured valence offsets at insulators, HSE06 was 0.73 eV off on average (36% of their size), mostly too low. That missed our marks, but beat predicting no change between like cases. HSE06's isotropic hyperfine couplings were a median of 22% from 9 measured ones. That missed our marks, but beat predicting no change between like cases. A 4×4 k-mesh moved r²SCAN's formation energies of seven defects by up to 0.03 eV (about 1%) in a stack on Si that is 12 Å wide, and a Si vacancy's by 0.18 eV (about 5%) in one of 11 Å. The search for forms had one round unless the method says two, and it can miss a lower one, above all in a glass. After one round, a harder search put some charge over 0.1 eV lower in r²SCAN in 18 of 70 random defects, by 0.55 eV on average (19% of those formation energies) and up to 1.3. After two, a third round did so in 8 of 50 others, by 0.47 eV on average (23% of those formation energies) and up to 1.0. A state with fewer than two unpaired electrons had our DFT code's light search for lower electronic states, and its standard one lowered none of 180 such states. In 139 defects, VASP's r²SCAN levels on the same structures differed by 0.02 eV on average (0.8% of the first layer's HSE06 gap).", "notes": ["In HSE06 these atoms have left their sites in the clean stack, by up to 1.7 Å: in charge 0, −1 and −2, Zn51 and O196. The energies and levels of such a charge include that rearrangement.", "In HSE06's charge 0, −1 and −2 the stack has rebonded well beyond the defect, and an atom over 5 Å away has moved by over 1 Å. Its energy and levels include that rearrangement.", "In a cell of twice the area, charge 0 relaxed to other bonds, which is part of its change there.", "In HSE06's charge +2 the atoms that have moved or rebonded reach nearly or right across the cell, so that form may need its own periodic images. ", "The defect may have further levels in its own layer's wider gap, since a charge whose orbital lies in the bands of amorphous InGa₃Zn₂O₈ can't be kept on it here.", "A level within about 1 eV of an edge of amorphous HfO₂ may be that of a carrier which the glass traps by itself, beside the defect.", "In charge +1 it lies 0.4 Å into the amorphous InGa₃Zn₂O₈ from interface 1, amorphous InGa₃Zn₂O₈ under amorphous HfO₂.", "In HSE06 the valence band of amorphous HfO₂ reaches into the gap of amorphous InGa₃Zn₂O₈, to 0.56 eV, so a level or a Fermi level under that lies in that band.", "In the cell of twice the area, the stack rearranged far from the defect in charge −1 and −2, so that gives no check."], "conventions": "Edges, levels and orbitals count from each functional's own valence edge of amorphous InGa₃Zn₂O₈, where that layer comes nearest to the defect. A formation energy has the Fermi level there, and exchanges atoms with O₂ molecules. Atoms keep their numbers in the clean stack. The near atoms' places count from the defect's centre, with z across the layers. Each is at its periodic image nearest that, so a bond may cross the cell's edge. An IAO charge is an atom's charge in our DFT code's intrinsic atomic orbitals. A distortion includes any shift of whole layers against each other, which so small a cell can exaggerate.", "band_edges_eV": {"HSE06": {"amorphous InGa₃Zn₂O₈": {"valence": 0.0, "conduction": 2.86}, "amorphous HfO₂": {"valence": 0.56, "conduction": 6.11}}, "HISS": {"amorphous InGa₃Zn₂O₈": {"valence": 0.0, "conduction": 3.81}, "amorphous HfO₂": {"valence": 0.59, "conduction": 6.95}}, "TASK": {"amorphous InGa₃Zn₂O₈": {"valence": 0.0, "conduction": 2.71}, "amorphous HfO₂": {"valence": 0.42, "conduction": 5.74}}, "r²SCAN": {"amorphous InGa₃Zn₂O₈": {"valence": 0.0, "conduction": 1.71}, "amorphous HfO₂": {"valence": 0.45, "conduction": 4.89}}}, "lowest held charges as the Fermi level rises through the gap of amorphous InGa₃Zn₂O₈": {"HSE06": ["+2", "+1", "0", "−2"], "HISS": ["+2", "0", "−2"], "TASK": ["+2", "+1", "0", "−2"], "r²SCAN": ["+1", "0", "−2"]}, "charge_transition_levels": [{"charges": "+2/+1", "eV": {"HSE06": 1.35, "HISS": 1.85, "TASK": 0.67}, "against amorphous InGa₃Zn₂O₈": {"in the gap": ["HSE06", "HISS", "TASK"]}, "in_HSE06": {"both_charges_can_be_the_lowest": true, "mass_weighted_distortion_angstrom_root_u": 12.0, "that without the shift of the whole amorphous InGa₃Zn₂O₈ against the rest": 10.7, "note": "The two charges differ in their bonds, so the distortion and any relaxation energy include that rebonding, which may have a barrier.", "from the edges of amorphous InGa₃Zn₂O₈, eV": {"over_valence": 1.35, "under_conduction": 1.51}, "from the edges of amorphous HfO₂, eV": {"over_valence": 0.79, "under_conduction": 4.76}, "at the fixed atoms of charge +2": {"vertical_level_eV": 3.66, "relaxation_energy_eV": 2.31}}}, {"charges": "+1/0", "eV": {"HSE06": 1.4, "HISS": 1.76, "TASK": 0.77, "r²SCAN": 0.66}, "against amorphous InGa₃Zn₂O₈": {"in the gap": ["HSE06", "HISS", "TASK", "r²SCAN"]}, "in_HSE06": {"both_charges_can_be_the_lowest": true, "mass_weighted_distortion_angstrom_root_u": 33.1, "note": "The two charges differ in their bonds, so the distortion and any relaxation energy include that rebonding, which may have a barrier.", "from the edges of amorphous InGa₃Zn₂O₈, eV": {"over_valence": 1.4, "under_conduction": 1.46}, "from the edges of amorphous HfO₂, eV": {"over_valence": 0.85, "under_conduction": 4.71}, "at the fixed atoms of charge +1": {"vertical_level_eV": 3.52, "relaxation_energy_eV": 2.12}, "eV in a cell of twice the area": 1.29}}, {"charges": "0/−1", "eV": {"HSE06": 2.36, "HISS": 2.9, "TASK": 1.26, "r²SCAN": 1.22}, "against amorphous InGa₃Zn₂O₈": {"in the gap": ["HSE06", "HISS", "TASK", "r²SCAN"]}, "in_HSE06": {"both_charges_can_be_the_lowest": false, "note": "The two charges differ in their bonds, so the distortion and any relaxation energy include that rebonding, which may have a barrier.", "from the edges of amorphous InGa₃Zn₂O₈, eV": {"over_valence": 2.36, "under_conduction": 0.5}, "from the edges of amorphous HfO₂, eV": {"over_valence": 1.8, "under_conduction": 3.75}}}, {"charges": "0/−2", "eV": {"HSE06": 1.95, "HISS": 2.48, "TASK": 0.97, "r²SCAN": 1.0}, "against amorphous InGa₃Zn₂O₈": {"in the gap": ["HSE06", "HISS", "TASK", "r²SCAN"]}, "in_HSE06": {"both_charges_can_be_the_lowest": true, "note": "The two charges differ in their bonds, so the distortion and any relaxation energy include that rebonding, which may have a barrier.", "from the edges of amorphous InGa₃Zn₂O₈, eV": {"over_valence": 1.95, "under_conduction": 0.91}, "from the edges of amorphous HfO₂, eV": {"over_valence": 1.39, "under_conduction": 4.16}}}, {"charges": "−1/−2", "eV": {"HSE06": 1.54, "HISS": 2.07, "TASK": 0.68, "r²SCAN": 0.78}, "against amorphous InGa₃Zn₂O₈": {"in the gap": ["HSE06", "HISS", "TASK", "r²SCAN"]}, "in_HSE06": {"both_charges_can_be_the_lowest": false, "mass_weighted_distortion_angstrom_root_u": 9.5, "that without the shift of the whole amorphous InGa₃Zn₂O₈ against the rest": 8.6, "note": "The two charges differ in their bonds, so the distortion and any relaxation energy include that rebonding, which may have a barrier.", "from the edges of amorphous InGa₃Zn₂O₈, eV": {"over_valence": 1.54, "under_conduction": 1.32}, "from the edges of amorphous HfO₂, eV": {"over_valence": 0.99, "under_conduction": 4.57}, "at the fixed atoms of charge −1": {"vertical_level_eV": 3.4, "relaxation_energy_eV": 1.86}}}], "U = E(q+1) + E(q−1) − 2E(q), in eV, by q": {"+1": {"HSE06": 0.05, "HISS": -0.09, "TASK": 0.1}, "0": {"HSE06": 0.96, "HISS": 1.14, "TASK": 0.49, "r²SCAN": 0.56}, "−1": {"HSE06": -0.82, "HISS": -0.83, "TASK": -0.58, "r²SCAN": -0.44}}, "charge_states": [{"charge": "+2", "formation_energy_eV": {"HSE06": -2.02, "HISS": -3.1}, "in_HSE06": {"net_spin_moment_mu_B": 2, "atoms": [{"atom": "O261", "bonds_angstrom": {"O113": 1.191}, "iao_charge": 0.11}, {"atom": "O113", "bonds_angstrom": {"O261": 1.191, "Hf144": 2.743}, "bond_angles_degrees": [119.8], "iao_charge": -0.03, "iao_charge_in_the_clean_stack": -0.79}, {"atom": "Ga2", "bonds_angstrom": {"O78": 1.88, "O249": 1.904, "O90": 1.913, "O212": 1.985, "O195": 2.083}, "iao_charge": 1.08, "iao_charge_in_the_clean_stack": 1.06}, {"atom": "O91", "bonds_angstrom": {"Hf144": 2.001, "Hf147": 2.047, "In23": 2.21}, "bond_angles_degrees": [105.5, 108.3, 141.7], "iao_charge": -0.76, "iao_charge_in_the_clean_stack": -0.76}, {"atom": "In23", "bonds_angstrom": {"O90": 2.079, "O114": 2.102, "O91": 2.21, "O259": 2.214, "O196": 2.324, "O212": 2.361}, "iao_charge": 1.19, "iao_charge_in_the_clean_stack": 1.18}, {"atom": "Zn57", "bonds_angstrom": {"O73": 1.906, "O85": 1.906, "O237": 1.924}, "bond_angles_degrees": [102.7, 114.8, 141.1], "iao_charge": 1.5, "iao_charge_in_the_clean_stack": 1.52}, {"atom": "O193", "bonds_angstrom": {"Hf178": 2.052, "Hf144": 2.053, "Hf179": 2.192}, "bond_angles_degrees": [98.8, 110.0, 125.5], "iao_charge": -0.76, "iao_charge_in_the_clean_stack": -0.83}, {"atom": "O89", "bonds_angstrom": {"Hf172": 1.918, "Hf147": 1.998}, "bond_angles_degrees": [129.1], "iao_charge": -0.74, "iao_charge_in_the_clean_stack": -0.81}], "new_bonds_angstrom": {"O64–Hf173": 2.19, "O113–O261": 1.19, "Hf171–O255": 2.57, "Hf178–O242": 2.1, "Hf178–O252": 2.68}, "broken_bonds_angstrom": {"Ga2–O91": 2.77, "In23–O113": 3.02, "Zn57–O193": 3.03, "O89–Hf173": 3.22, "O113–Hf178": 3.12, "O129–Hf179": 2.87, "O140–Hf179": 2.89, "Hf172–O242": 3.34}, "largest_move_of_a_host_atom_angstrom": {"within 5 Å": 1.43, "beyond": 0.71}, "hirshfeld_spins": {"O261": 1.01, "O113": 0.83}, "hyperfine_couplings_MHz": [{"atom": "O261", "isotope": "O-17", "isotropic": -44.3, "principal_values": [-103.4, -88.0, 58.6]}, {"atom": "O113", "isotope": "O-17", "isotropic": -37.3, "principal_values": [-83.2, -73.0, 44.3]}, {"atom": "O85", "isotope": "O-17", "isotropic": -2.1, "principal_values": [-6.3, 0.0, 0.1]}, {"atom": "O114", "isotope": "O-17", "isotropic": -2.0, "principal_values": [-4.4, -1.0, -0.7]}], "localised_orbitals": [{"eV": 2.84, "spin": "down", "filling": 0.0, "share_on_the_near_atoms": 0.96, "largest_shares": {"O261": 0.46, "O113": 0.41}}, {"eV": 3.17, "spin": "down", "filling": 0.0, "share_on_the_near_atoms": 0.94, "largest_shares": {"O261": 0.51, "O113": 0.38}}], "included_correction_for_periodic_images_eV": 0.14, "near_atoms_angstrom": {"O261": [-0.05, 0.42, -0.87], "O113": [0.78, -0.4, -1.09], "O117": [-0.6, -0.72, 1.36], "O193": [2.22, -0.04, 1.12], "Hf178": [1.22, -1.74, 1.69], "Zn57": [1.04, 2.53, 0.04], "O257": [-1.85, -1.57, -1.34], "Hf174": [-2.27, -1.62, 0.78], "O73": [0.18, 2.36, 1.74], "O85": [-0.39, 3.08, -1.09], "O237": [2.66, 2.03, -0.87], "Hf144": [3.41, 0.14, -0.54], "Zn51": [-0.77, -1.9, -2.88], "O227": [0.26, 1.59, -3.25], "O137": [0.17, -3.51, 1.02], "Ga11": [-3.21, -0.4, -1.72], "O114": [0.63, -3.02, -2.01], "O88": [0.63, -1.26, 3.49], "O191": [-2.75, 1.21, -2.4], "O212": [3.03, -0.01, -2.71], "O91": [3.75, -1.77, -1.01], "O196": [0.98, -1.13, -4.07], "In23": [2.47, -2.3, -2.73], "Hf179": [3.69, 0.5, 2.65], "O78": [-4.53, -1.31, -2.52], "O259": [3.02, -4.21, -1.75], "O195": [5.16, 0.92, -1.55], "Hf147": [4.3, -3.56, -0.17], "Ga2": [4.93, -0.43, -3.12], "O90": [4.29, -2.12, -3.73], "O89": [5.5, -2.8, 1.24], "Hf172": [5.11, -2.43, 3.08], "O249": [5.49, 0.15, -4.85]}}}, {"charge": "+1", "formation_energy_eV": {"HSE06": -0.67, "HISS": -1.25, "r²SCAN": 0.06}, "in_HSE06": {"net_spin_moment_mu_B": 1, "atoms": [{"atom": "O261", "bonds_angstrom": {"O113": 1.314, "Zn57": 2.29}, "bond_angles_degrees": [118.8], "iao_charge": -0.21}, {"atom": "O113", "bonds_angstrom": {"O261": 1.314, "Hf178": 2.357, "Hf144": 2.398, "In23": 2.436}, "bond_angles_degrees": [87.6, 91.7, 93.8, 112.6, 116.8, 130.6], "iao_charge": -0.27, "iao_charge_in_the_clean_stack": -0.79}, {"atom": "Zn57", "bonds_angstrom": {"O85": 1.923, "O73": 1.942, "O237": 1.993, "O261": 2.29}, "bond_angles_degrees": [81.1, 94.9, 97.6, 108.6, 128.2, 139.0], "iao_charge": 1.53, "iao_charge_in_the_clean_stack": 1.52}, {"atom": "O193", "bonds_angstrom": {"Hf178": 2.062, "Hf144": 2.09, "Hf179": 2.171}, "bond_angles_degrees": [100.6, 110.5, 114.7], "iao_charge": -0.78, "iao_charge_in_the_clean_stack": -0.83}, {"atom": "O89", "bonds_angstrom": {"Hf172": 1.923, "Hf147": 1.985}, "bond_angles_degrees": [128.0], "iao_charge": -0.74, "iao_charge_in_the_clean_stack": -0.81}, {"atom": "Hf173", "bonds_angstrom": {"O136": 2.021, "O139": 2.044, "O229": 2.077, "O210": 2.084, "O64": 2.231, "O243": 2.284}, "iao_charge": 1.57, "iao_charge_in_the_clean_stack": 1.55}, {"atom": "Hf172", "bonds_angstrom": {"O89": 1.923, "O232": 2.031, "O187": 2.034, "O97": 2.089, "O243": 2.108}, "iao_charge": 1.53, "iao_charge_in_the_clean_stack": 1.55}, {"atom": "O242", "bonds_angstrom": {"Hf170": 1.97, "Hf147": 2.091, "Hf178": 2.12}, "bond_angles_degrees": [99.2, 110.6, 150.1], "iao_charge": -0.74, "iao_charge_in_the_clean_stack": -0.75}], "new_bonds_angstrom": {"Zn57–O261": 2.29, "O64–Hf173": 2.23, "O113–O261": 1.31, "Hf178–O242": 2.12}, "broken_bonds_angstrom": {"Zn57–O193": 2.51, "O89–Hf173": 3.1, "Hf172–O242": 3.31}, "largest_move_of_a_host_atom_angstrom": {"within 5 Å": 1.03, "beyond": 0.65}, "hirshfeld_spins": {"O261": 0.58, "O113": 0.32}, "hyperfine_couplings_MHz": [{"atom": "O261", "isotope": "O-17", "isotropic": -50.8, "principal_values": [-268.5, 56.5, 59.5]}, {"atom": "O113", "isotope": "O-17", "isotropic": -34.5, "principal_values": [-155.2, 23.6, 28.2]}, {"atom": "O237", "isotope": "O-17", "isotropic": -7.5, "principal_values": [-17.7, -2.5, -2.3]}, {"atom": "O257", "isotope": "O-17", "isotropic": -2.8, "principal_values": [-7.4, -0.6, -0.5]}], "localised_orbitals": [{"eV": 2.95, "spin": "down", "filling": 0.0, "share_on_the_near_atoms": 0.95, "largest_shares": {"O261": 0.54, "O113": 0.29}}], "included_correction_for_periodic_images_eV": 0.01, "near_atoms_angstrom": {"O261": [0.71, -0.02, -1.15], "O117": [-0.56, -0.48, 1.33], "O113": [1.37, -1.08, -0.73], "Zn57": [0.9, 1.94, 0.02], "Hf178": [1.28, -1.53, 1.58], "O193": [2.29, 0.24, 1.24], "O257": [-1.78, -1.47, -1.35], "Hf174": [-2.16, -1.53, 0.76], "O73": [0.16, 2.37, 1.76], "O85": [-0.37, 2.9, -1.05], "O237": [2.67, 1.96, -0.91], "O137": [0.15, -3.3, 1.02], "Hf144": [3.44, 0.1, -0.5], "Zn51": [-0.72, -1.92, -2.83], "O227": [0.21, 1.55, -3.29], "O88": [0.65, -1.16, 3.42], "Ga11": [-3.22, -0.4, -1.73], "O191": [-2.83, 1.21, -2.42], "O242": [2.65, -3.02, 0.94], "In23": [2.4, -2.32, -2.55], "O210": [-2.45, -3.53, 0.45], "O97": [3.24, -1.47, 2.8], "Hf179": [3.83, 0.7, 2.7], "Hf170": [1.77, -4.61, 1.7], "O229": [-1.76, 5.09, 0.86], "Hf147": [4.35, -3.57, -0.15], "O139": [-1.77, -4.24, 3.29], "Hf173": [-3.17, -4.82, 1.92], "O64": [-3.01, 4.37, 3.21], "O89": [-5.45, -2.82, 1.25], "Hf172": [5.11, -2.36, 3.06], "O187": [5.42, -0.43, 3.64], "O243": [-4.27, -3.63, 3.53], "O232": [4.22, -3.81, 4.15], "O136": [-4.77, 5.23, 1.14]}}, "change of HSE06's formation energy in a cell of twice the area, eV": 0.02, "higher_forms_without_the_electronic_search": {"HSE06": [{"eV_higher": 0.06, "net_spin_moment_mu_B": 1, "new_bonds_angstrom": {"Zn57–O261": 2.29, "O64–Hf173": 2.12, "O89–Hf174": 2.11, "O117–O261": 1.31}, "broken_bonds_angstrom": {"O64–Hf180": 2.88, "O89–Hf173": 3.04, "O109–Hf147": 3.04, "O117–Hf164": 3.0}}], "r²SCAN": [{"eV_higher": 0.08, "net_spin_moment_mu_B": 1, "new_bonds_angstrom": {"Zn57–O261": 2.24, "O64–Hf173": 2.13, "O89–Hf174": 2.11, "O117–O261": 1.34}, "broken_bonds_angstrom": {"O64–Hf180": 2.85, "O89–Hf173": 3.02, "O109–Hf147": 3.04, "O117–Hf164": 2.97}}, {"eV_higher": 0.21, "net_spin_moment_mu_B": 1, "new_bonds_angstrom": {"In23–O79": 2.42, "In23–O261": 2.24, "Zn60–O213": 2.03, "O64–Hf173": 2.21, "O113–O261": 1.33, "O137–Hf174": 2.79, "Hf178–O242": 2.12}, "broken_bonds_angstrom": {"Ga2–O91": 2.6, "In23–O113": 3.05, "In23–O114": 3.28, "Zn51–O196": 3.2, "Zn60–O109": 2.52, "O89–Hf173": 3.12, "Hf172–O242": 3.38}}, {"eV_higher": 0.37, "net_spin_moment_mu_B": 1, "new_bonds_angstrom": {"O64–Hf173": 2.25, "O113–O261": 1.32, "Hf144–O261": 2.24, "Hf171–O255": 2.63, "Hf178–O242": 2.12, "Hf178–O252": 2.78}, "broken_bonds_angstrom": {"Ga2–O91": 2.69, "In23–O113": 3.05, "Zn57–O193": 2.55, "O89–Hf173": 3.13, "O113–Hf144": 3.1, "Hf172–O242": 3.32}}]}}, {"charge": "0", "formation_energy_eV": {"HSE06": 0.74, "HISS": 0.51, "r²SCAN": 0.72}, "in_HSE06": {"net_spin_moment_mu_B": 0, "atoms": [{"atom": "O261", "bonds_angstrom": {"O117": 1.454, "Hf178": 2.138, "Zn51": 2.146, "Zn57": 2.277}, "bond_angles_degrees": [71.6, 103.8, 108.1, 117.9, 118.5, 121.7], "iao_charge": -0.57}, {"atom": "Ga3", "bonds_angstrom": {"O95": 1.87, "O80": 1.892, "O105": 1.994, "O78": 2.054, "O249": 2.056}, "iao_charge": 1.03, "iao_charge_in_the_clean_stack": 1.04}, {"atom": "O101", "bonds_angstrom": {"Ga22": 1.826, "Zn42": 2.012, "Zn45": 2.074}, "bond_angles_degrees": [92.1, 100.0, 146.0], "iao_charge": -1.05, "iao_charge_in_the_clean_stack": -0.92}, {"atom": "Ga8", "bonds_angstrom": {"O253": 1.823, "O235": 1.851, "O112": 1.872, "O119": 1.887}, "bond_angles_degrees": [93.9, 105.0, 107.1, 112.0, 118.5, 119.4], "iao_charge": 1.14, "iao_charge_in_the_clean_stack": 1.08}, {"atom": "O211", "bonds_angstrom": {"Ga29": 1.834, "Zn47": 1.956, "In26": 2.124}, "bond_angles_degrees": [91.2, 105.2, 117.9], "iao_charge": -0.94, "iao_charge_in_the_clean_stack": -0.91}, {"atom": "Ga21", "bonds_angstrom": {"O85": 1.782, "O197": 1.846, "O251": 1.886, "O213": 1.892}, "bond_angles_degrees": [84.5, 105.2, 105.2, 107.9, 111.7, 136.8], "iao_charge": 1.03, "iao_charge_in_the_clean_stack": 1.03}, {"atom": "O227", "bonds_angstrom": {"Ga12": 1.833, "Zn51": 1.943, "In26": 2.133}, "bond_angles_degrees": [115.1, 117.4, 120.3], "iao_charge": -0.96, "iao_charge_in_the_clean_stack": -0.8}, {"atom": "In23", "bonds_angstrom": {"O114": 2.032, "O259": 2.102, "O90": 2.137, "O113": 2.167, "O212": 2.19, "O91": 2.36}, "iao_charge": 1.16, "iao_charge_in_the_clean_stack": 1.18}], "new_bonds_angstrom": {"Ga3–O78": 2.05, "Ga4–O196": 2.3, "Zn42–O101": 2.01, "Zn51–O227": 1.94, "Zn51–O261": 2.15, "Zn57–O261": 2.28, "O64–Hf173": 2.1, "O89–Hf174": 2.13, "O117–O261": 1.45, "O136–Hf147": 2.73, "Hf178–O261": 2.14}, "broken_bonds_angstrom": {"Ga3–O101": 2.72, "Ga8–O211": 3.07, "Ga21–O227": 3.73, "In23–O196": 3.3, "Zn42–O112": 3.68, "Zn51–O196": 3.9, "Zn51–O209": 3.62, "O64–Hf180": 2.92, "O89–Hf173": 2.96, "O109–Hf147": 3.14, "O114–Hf161": 3.19}, "largest_move_of_a_host_atom_angstrom": {"within 5 Å": 1.35, "beyond": 1.56}, "included_correction_for_periodic_images_eV": -0.15, "near_atoms_angstrom": {"O261": [0.0, 0.0, 0.0], "O117": [-0.84, -0.44, 1.1], "Hf178": [1.19, -1.2, 1.32], "Zn51": [-0.15, -1.02, -1.88], "Zn57": [1.03, 2.03, 0.03], "O193": [2.3, 0.55, 1.23], "O113": [2.29, -1.46, -0.38], "O257": [-1.83, -1.71, -1.14], "O73": [0.2, 2.49, 1.76], "O85": [-0.15, 3.0, -1.2], "O227": [0.35, 0.3, -3.22], "Hf174": [-2.72, -1.67, 0.83], "O137": [0.63, -3.22, 0.93], "O88": [0.57, -1.02, 3.25], "Ga11": [-2.94, -0.4, -1.8], "O237": [2.73, 1.9, -0.99], "O191": [-2.28, 1.14, -2.38], "O114": [0.85, -2.66, -2.25], "O212": [3.17, -0.25, -2.74], "In23": [2.86, -2.37, -2.26], "Ga12": [1.93, 0.05, -4.1], "In26": [-1.29, 1.26, -4.19], "Ga21": [0.08, 3.98, -2.67], "O91": [4.76, -1.63, -1.08], "O78": [-4.06, -1.14, -3.01], "O95": [-1.77, -0.66, -4.99], "O251": [-1.4, 3.57, -3.76], "O259": [3.44, -4.2, -1.42], "O213": [-0.09, -5.23, -2.1], "O197": [1.04, 3.85, -4.23], "O112": [2.18, 1.49, -5.25], "Ga3": [-3.64, -0.73, -4.98], "O90": [4.58, -2.33, -3.53], "O105": [-3.41, 1.24, -5.2], "O211": [-0.77, 2.25, -6.0], "Ga29": [-0.53, 4.01, -5.54], "O80": [-4.07, -2.56, -5.24], "O249": [5.44, -0.03, -4.85], "Ga8": [1.83, 0.95, -7.01], "O119": [0.44, -0.29, -7.33], "Zn47": [-2.46, 1.73, -6.82], "O235": [3.17, -0.24, -7.49], "Zn42": [5.0, -0.17, -6.93], "O253": [1.88, 2.48, -7.99], "O101": [-4.21, -0.75, -7.64], "Zn45": [-2.98, -2.35, -8.12], "Ga22": [-4.4, -0.29, -9.4]}}, "change of HSE06's formation energy in a cell of twice the area, eV": -0.09, "higher_forms_without_the_electronic_search": {"HSE06": [{"eV_higher": 0.17, "net_spin_moment_mu_B": 0, "new_bonds_angstrom": {"In23–O261": 2.1, "In28–O257": 2.28, "O64–Hf173": 2.09, "O89–Hf174": 2.07, "O113–O117": 1.45, "O113–Hf174": 2.13, "Hf144–O261": 2.07, "Hf178–O261": 2.07}, "broken_bonds_angstrom": {"Ga2–O195": 2.58, "In23–O113": 4.48, "In28–O132": 2.66, "O64–Hf180": 2.89, "O89–Hf173": 3.08, "O109–Hf147": 2.93, "O113–Hf144": 4.62, "O117–Hf174": 3.01}}], "r²SCAN": [{"eV_higher": 0.03, "net_spin_moment_mu_B": 0, "new_bonds_angstrom": {"In23–O261": 2.11, "In28–O257": 2.31, "O64–Hf173": 2.1, "O89–Hf174": 2.07, "O113–O117": 1.49, "O113–Hf174": 2.13, "Hf144–O261": 2.06, "Hf178–O261": 2.07}, "broken_bonds_angstrom": {"Ga2–O195": 2.56, "In23–O113": 4.46, "In28–O90": 3.41, "In28–O132": 2.6, "O64–Hf180": 2.86, "O89–Hf173": 3.06, "O109–Hf147": 2.9, "O113–Hf144": 4.61, "O117–Hf174": 3.03}}, {"eV_higher": 0.1, "net_spin_moment_mu_B": 0, "new_bonds_angstrom": {"Zn51–O227": 1.96, "Zn51–O261": 2.02, "O64–Hf173": 2.18, "O89–Hf174": 2.33, "O113–O261": 1.49, "Hf178–O261": 2.21}, "broken_bonds_angstrom": {"Ga21–O227": 3.41, "Zn51–O196": 3.08, "Zn51–O209": 3.38, "O64–Hf180": 2.84, "O89–Hf173": 2.84, "O109–Hf147": 3.17}}, {"eV_higher": 0.16, "net_spin_moment_mu_B": 0, "new_bonds_angstrom": {"Zn57–O117": 2.2, "Zn57–O261": 2.01, "O113–O261": 1.48, "Hf144–O261": 2.23, "Hf178–O242": 2.34}, "broken_bonds_angstrom": {"Zn57–O237": 2.82}}, {"eV_higher": 0.21, "net_spin_moment_mu_B": 0, "new_bonds_angstrom": {"Zn57–O261": 2.19, "O64–Hf173": 2.14, "O89–Hf174": 2.11, "O117–O261": 1.49, "Hf178–O261": 2.07}, "broken_bonds_angstrom": {"O89–Hf173": 2.99, "O109–Hf147": 3.09}}, {"eV_higher": 0.36, "net_spin_moment_mu_B": 0, "new_bonds_angstrom": {"In23–O261": 2.27, "O113–Hf147": 2.47, "O113–O261": 1.49, "Hf144–O261": 2.15}, "broken_bonds_angstrom": {"In23–O91": 2.8, "In23–O113": 2.91, "O109–Hf147": 2.98}}, {"eV_higher": 0.46, "net_spin_moment_mu_B": 0, "new_bonds_angstrom": {"Zn57–O261": 2.15, "O117–O261": 1.48, "Hf174–O261": 2.15, "Hf178–O242": 2.29}}, {"eV_higher": 0.99, "net_spin_moment_mu_B": 2, "new_bonds_angstrom": {"Zn51–O227": 1.98, "Zn51–O261": 1.96, "Zn57–O261": 2.09, "O64–Hf173": 2.17, "O89–Hf174": 2.31, "Hf144–O261": 2.36, "Hf178–O261": 2.14}, "broken_bonds_angstrom": {"Ga21–O227": 3.42, "Zn51–O196": 3.28, "Zn51–O209": 3.74, "Zn57–O193": 2.6, "O89–Hf173": 2.99, "O109–Hf147": 3.05, "O114–Hf161": 2.84}}]}}, {"charge": "−1", "formation_energy_eV": {"HSE06": 3.1, "HISS": 3.41, "r²SCAN": 1.95}, "in_HSE06": {"net_spin_moment_mu_B": 1, "atoms": [{"atom": "O261", "bonds_angstrom": {"Zn51": 1.997, "Zn57": 2.054, "Hf178": 2.114}, "bond_angles_degrees": [110.2, 111.9, 133.8], "iao_charge": -0.73}, {"atom": "Ga3", "bonds_angstrom": {"O95": 1.862, "O80": 1.893, "O105": 2.013, "O249": 2.042, "O78": 2.048}, "iao_charge": 1.03, "iao_charge_in_the_clean_stack": 1.04}, {"atom": "O101", "bonds_angstrom": {"Ga22": 1.825, "Zn42": 2.012, "Zn45": 2.069}, "bond_angles_degrees": [92.1, 100.2, 145.7], "iao_charge": -1.05, "iao_charge_in_the_clean_stack": -0.92}, {"atom": "Ga8", "bonds_angstrom": {"O253": 1.82, "O235": 1.85, "O112": 1.872, "O119": 1.891}, "bond_angles_degrees": [94.1, 105.2, 107.3, 112.1, 117.9, 119.4], "iao_charge": 1.13, "iao_charge_in_the_clean_stack": 1.08}, {"atom": "O211", "bonds_angstrom": {"Ga29": 1.83, "Zn47": 1.959, "In26": 2.124}, "bond_angles_degrees": [90.0, 105.1, 119.1], "iao_charge": -0.95, "iao_charge_in_the_clean_stack": -0.91}, {"atom": "Ga21", "bonds_angstrom": {"O85": 1.774, "O197": 1.848, "O213": 1.884, "O251": 1.887}, "bond_angles_degrees": [84.5, 104.2, 105.1, 109.5, 113.8, 134.7], "iao_charge": 1.03, "iao_charge_in_the_clean_stack": 1.03}, {"atom": "O227", "bonds_angstrom": {"Ga12": 1.826, "Zn51": 1.946, "In26": 2.11}, "bond_angles_degrees": [114.5, 116.8, 126.9], "iao_charge": -0.96, "iao_charge_in_the_clean_stack": -0.8}, {"atom": "In23", "bonds_angstrom": {"O114": 2.021, "O259": 2.093, "O90": 2.147, "O113": 2.156, "O212": 2.195, "O91": 2.314}, "iao_charge": 1.14, "iao_charge_in_the_clean_stack": 1.18}], "new_bonds_angstrom": {"Ga3–O78": 2.05, "Ga4–O196": 2.13, "In28–O90": 2.21, "Zn42–O101": 2.01, "Zn51–O227": 1.95, "Zn51–O261": 2.0, "Zn57–O261": 2.05, "O64–Hf173": 2.11, "O89–Hf174": 2.22, "O136–Hf147": 2.68, "Hf178–O261": 2.11}, "broken_bonds_angstrom": {"Ga3–O101": 2.72, "Ga8–O211": 3.1, "Ga21–O227": 3.89, "In23–O196": 3.46, "Zn42–O112": 3.64, "Zn51–O196": 3.94, "Zn51–O209": 3.5, "O64–Hf180": 2.91, "O89–Hf173": 2.93, "O109–Hf147": 3.19, "O114–Hf161": 3.23}, "largest_move_of_a_host_atom_angstrom": {"within 5 Å": 1.33, "beyond": 1.68}, "hirshfeld_spins": {"O261": 0.69, "O117": 0.2}, "hyperfine_couplings_MHz": [{"atom": "O261", "isotope": "O-17", "isotropic": -65.6, "principal_values": [-297.2, 49.5, 50.8]}, {"atom": "O117", "isotope": "O-17", "isotropic": -66.4, "principal_values": [-138.2, -30.9, -30.2]}, {"atom": "O113", "isotope": "O-17", "isotropic": -7.1, "principal_values": [-24.9, 1.8, 2.0]}, {"atom": "Zn51", "isotope": "Zn-67", "isotropic": -12.3, "principal_values": [-14.1, -13.1, -9.8]}], "localised_orbitals": [{"eV": 3.04, "spin": "down", "filling": 0.0, "share_on_the_near_atoms": 0.93, "largest_shares": {"O261": 0.63, "O117": 0.17}}], "included_correction_for_periodic_images_eV": -0.08, "near_atoms_angstrom": {"O261": [0.36, 0.09, -0.35], "O117": [-0.96, -0.43, 1.38], "Hf178": [1.02, -1.12, 1.25], "Zn51": [-0.13, -0.98, -1.96], "Zn57": [0.98, 2.03, -0.07], "O257": [-1.76, -1.7, -1.11], "O193": [2.32, 0.49, 1.31], "O113": [2.35, -1.53, -0.28], "O73": [0.22, 2.54, 1.68], "Hf174": [-2.65, -1.6, 0.91], "O85": [-0.18, 3.06, -1.25], "O137": [0.6, -3.2, 0.95], "Ga11": [-2.9, -0.42, -1.77], "O227": [0.33, 0.22, -3.41], "O191": [-2.23, 1.11, -2.39], "O237": [2.75, 1.9, -0.95], "O88": [0.62, -1.06, 3.25], "O114": [0.89, -2.62, -2.27], "O212": [3.15, -0.27, -2.73], "In23": [2.9, -2.38, -2.18], "In26": [-1.3, 1.27, -4.23], "Ga12": [1.99, 0.03, -4.15], "Ga21": [0.04, 4.04, -2.71], "O91": [4.78, -1.63, -1.06], "O78": [-4.04, -1.13, -3.0], "O251": [-1.43, 3.59, -3.79], "O95": [-1.81, -0.61, -5.11], "O213": [-0.13, -5.17, -2.13], "O259": [3.48, -4.23, -1.41], "O197": [1.02, 3.86, -4.26], "O112": [2.22, 1.5, -5.26], "Ga3": [-3.66, -0.72, -4.97], "O90": [4.59, -2.32, -3.5], "O105": [-3.44, 1.27, -5.18], "O211": [-0.79, 2.27, -6.04], "Ga29": [-0.56, 4.02, -5.57], "O80": [-4.08, -2.55, -5.23], "O249": [5.43, -0.03, -4.84], "Ga8": [1.84, 0.97, -7.02], "O119": [0.44, -0.26, -7.34], "Zn47": [-2.5, 1.71, -6.82], "O235": [3.18, -0.2, -7.54], "Zn42": [4.99, -0.17, -6.92], "O253": [1.87, 2.51, -8.0], "O101": [-4.21, -0.73, -7.64], "Zn45": [-2.99, -2.33, -8.11], "Ga22": [-4.41, -0.28, -9.39]}}, "higher_forms_without_the_electronic_search": {"r²SCAN": [{"eV_higher": 0.37, "net_spin_moment_mu_B": 1, "new_bonds_angstrom": {"Zn51–O227": 1.98, "Zn51–O261": 1.94, "Zn57–O261": 2.11, "O64–Hf173": 2.17, "O89–Hf174": 2.27, "Hf144–O261": 2.42, "Hf178–O261": 2.15}, "broken_bonds_angstrom": {"Ga21–O227": 3.47, "Zn51–O196": 3.29, "Zn51–O209": 3.67, "O89–Hf173": 2.96, "O109–Hf147": 3.21}}, {"eV_higher": 0.42, "net_spin_moment_mu_B": 1, "new_bonds_angstrom": {"Zn51–O261": 1.98, "Zn57–O261": 2.17, "O64–Hf173": 2.17, "O89–Hf174": 2.23, "Hf178–O261": 2.2}, "broken_bonds_angstrom": {"Zn51–O209": 3.32, "O89–Hf173": 2.96, "O109–Hf147": 3.18}}]}}, {"charge": "−2", "formation_energy_eV": {"HSE06": 4.64, "HISS": 5.48, "r²SCAN": 2.73}, "in_HSE06": {"net_spin_moment_mu_B": 0, "atoms": [{"atom": "O261", "bonds_angstrom": {"Zn51": 1.929, "Zn57": 2.002, "Hf178": 2.096, "Hf144": 2.318}, "bond_angles_degrees": [88.5, 89.1, 111.5, 112.0, 122.8, 127.0], "iao_charge": -1.07}, {"atom": "Ga3", "bonds_angstrom": {"O95": 1.86, "O80": 1.892, "O78": 2.018, "O249": 2.028, "O105": 2.041}, "iao_charge": 1.02, "iao_charge_in_the_clean_stack": 1.04}, {"atom": "O101", "bonds_angstrom": {"Ga22": 1.821, "Zn42": 2.017, "Zn45": 2.07}, "bond_angles_degrees": [92.3, 100.9, 146.1], "iao_charge": -1.05, "iao_charge_in_the_clean_stack": -0.92}, {"atom": "Ga8", "bonds_angstrom": {"O253": 1.819, "O235": 1.851, "O112": 1.87, "O119": 1.89}, "bond_angles_degrees": [93.9, 104.9, 108.1, 112.0, 117.6, 119.7], "iao_charge": 1.13, "iao_charge_in_the_clean_stack": 1.08}, {"atom": "O211", "bonds_angstrom": {"Ga29": 1.827, "Zn47": 1.957, "In26": 2.127}, "bond_angles_degrees": [88.5, 104.8, 121.6], "iao_charge": -0.96, "iao_charge_in_the_clean_stack": -0.91}, {"atom": "Ga21", "bonds_angstrom": {"O85": 1.774, "O197": 1.846, "O213": 1.881, "O251": 1.888}, "bond_angles_degrees": [84.6, 103.7, 106.7, 108.6, 113.3, 133.9], "iao_charge": 1.03, "iao_charge_in_the_clean_stack": 1.03}, {"atom": "O227", "bonds_angstrom": {"Ga12": 1.824, "Zn51": 1.958, "In26": 2.093}, "bond_angles_degrees": [114.0, 116.7, 129.2], "iao_charge": -0.95, "iao_charge_in_the_clean_stack": -0.8}, {"atom": "In23", "bonds_angstrom": {"O114": 2.004, "O259": 2.096, "O90": 2.136, "O212": 2.185, "O113": 2.258, "O91": 2.393}, "iao_charge": 1.12, "iao_charge_in_the_clean_stack": 1.18}], "new_bonds_angstrom": {"Ga3–O78": 2.02, "Ga4–O196": 2.12, "In28–O90": 2.2, "Zn42–O101": 2.02, "Zn51–O227": 1.96, "Zn51–O261": 1.93, "Zn57–O261": 2.0, "O64–Hf173": 2.15, "O89–Hf174": 2.3, "O113–Hf147": 2.43, "Hf144–O261": 2.32, "Hf178–O261": 2.1}, "broken_bonds_angstrom": {"Ga3–O101": 2.73, "Ga8–O211": 3.15, "Ga21–O227": 3.93, "In23–O196": 3.4, "Zn42–O112": 3.64, "Zn51–O196": 3.96, "Zn51–O209": 3.56, "Zn57–O193": 2.6, "O89–Hf173": 3.11, "O109–Hf147": 3.33, "O114–Hf161": 3.22}, "largest_move_of_a_host_atom_angstrom": {"within 5 Å": 1.47, "beyond": 1.67}, "included_correction_for_periodic_images_eV": 0.07, "near_atoms_angstrom": {"O261": [1.01, -0.03, -0.55], "O117": [-0.91, -0.49, 1.38], "Hf178": [1.08, -1.18, 1.2], "Zn51": [-0.07, -0.87, -1.91], "Zn57": [0.91, 1.93, -0.15], "O257": [-1.7, -1.61, -1.1], "O193": [2.34, 0.43, 1.42], "O73": [0.23, 2.48, 1.64], "Hf174": [-2.61, -1.58, 0.9], "O85": [-0.23, 3.04, -1.27], "O113": [2.73, -1.85, -0.03], "Hf144": [3.32, 0.11, -0.48], "Ga11": [-2.89, -0.39, -1.77], "O137": [0.59, -3.24, 0.96], "O88": [0.68, -1.12, 3.22], "O191": [-2.27, 1.16, -2.38], "O227": [0.26, 0.23, -3.5], "O114": [0.86, -2.59, -2.22], "O237": [2.78, 2.03, -0.9], "O212": [3.07, -0.21, -2.73], "In23": [2.85, -2.33, -2.24], "Ga12": [1.95, 0.08, -4.17], "In26": [-1.37, 1.33, -4.24], "Ga21": [0.0, 4.07, -2.7], "O78": [-4.02, -1.11, -3.01], "O91": [4.81, -1.41, -1.21], "O251": [-1.49, 3.65, -3.79], "O95": [-1.86, -0.54, -5.21], "O213": [-0.17, -5.15, -2.12], "O259": [3.4, -4.19, -1.44], "O197": [0.97, 3.89, -4.26], "O112": [2.19, 1.56, -5.27], "O90": [4.54, -2.27, -3.54], "Ga3": [-3.69, -0.7, -4.96], "O105": [-3.47, 1.32, -5.16], "O211": [-0.85, 2.33, -6.04], "Ga29": [-0.61, 4.07, -5.55], "O80": [-4.1, -2.52, -5.23], "O249": [5.41, 0.01, -4.83], "Ga8": [1.84, 1.01, -7.02], "O119": [0.44, -0.22, -7.34], "Zn47": [-2.53, 1.7, -6.81], "O235": [3.17, -0.18, -7.53], "Zn42": [4.98, -0.13, -6.89], "O253": [1.86, 2.53, -8.01], "O101": [-4.24, -0.71, -7.64], "Zn45": [-3.01, -2.31, -8.09], "Ga22": [-4.43, -0.26, -9.39]}}, "higher_forms_without_the_electronic_search": {"r²SCAN": [{"eV_higher": 0.47, "net_spin_moment_mu_B": 0, "new_bonds_angstrom": {"In23–O79": 2.48, "Zn51–O227": 2.0, "Zn51–O261": 1.91, "Zn57–O261": 2.01, "O64–Hf173": 2.19, "O89–Hf174": 2.31, "O113–Hf147": 2.23, "Hf144–O261": 2.26, "Hf166–O221": 2.56, "Hf178–O261": 2.11}, "broken_bonds_angstrom": {"Ga21–O227": 3.47, "In23–O91": 2.8, "In23–O113": 3.06, "Zn51–O196": 3.47, "Zn51–O209": 3.8, "Zn57–O193": 2.53, "O89–Hf173": 3.13, "O109–Hf147": 3.23, "O114–Hf161": 3.16}}, {"eV_higher": 0.51, "net_spin_moment_mu_B": 0, "new_bonds_angstrom": {"Zn51–O261": 1.96, "Zn57–O261": 1.92, "Zn60–O237": 1.98, "O89–Hf174": 2.35, "O113–Hf147": 2.33, "Hf144–O261": 2.36, "Hf178–O261": 2.22}, "broken_bonds_angstrom": {"In23–O91": 2.78, "In23–O113": 2.5, "Zn51–O209": 3.41, "Zn57–O193": 2.51, "Zn57–O237": 2.44, "Zn60–O259": 3.46, "O109–Hf147": 3.35}}, {"eV_higher": 0.55, "net_spin_moment_mu_B": 0, "new_bonds_angstrom": {"Zn51–O227": 2.0, "Zn51–O261": 1.95, "Zn57–O261": 2.14, "O64–Hf173": 2.19, "O89–Hf174": 2.28, "O113–Hf147": 2.22, "O113–Hf170": 2.07, "Hf144–O261": 2.18, "Hf158–O232": 2.55, "Hf171–O255": 2.4, "Hf178–O261": 2.11}, "broken_bonds_angstrom": {"Ga21–O227": 3.41, "In23–O113": 3.29, "Zn51–O196": 3.4, "Zn51–O209": 3.71, "Zn57–O193": 2.62, "O89–Hf173": 3.16, "O97–Hf178": 2.92, "O113–Hf144": 2.99, "O114–Hf161": 3.15}}, {"eV_higher": 0.72, "net_spin_moment_mu_B": 0, "new_bonds_angstrom": {"Zn51–O261": 1.95, "Zn57–O261": 2.02, "O64–Hf173": 2.21, "O89–Hf174": 2.27, "O113–Hf147": 2.36, "Hf144–O261": 2.42, "Hf178–O261": 2.15}, "broken_bonds_angstrom": {"Zn51–O209": 3.47, "Zn57–O193": 2.5, "O89–Hf173": 3.07, "O109–Hf147": 3.27}}, {"eV_higher": 0.78, "net_spin_moment_mu_B": 0, "new_bonds_angstrom": {"Ga12–O261": 1.87, "Zn57–O261": 2.07, "O64–Hf173": 2.2, "O89–Hf174": 2.23, "O113–Hf147": 2.41, "Hf144–O261": 2.5, "Hf178–O261": 2.2}, "broken_bonds_angstrom": {"Ga12–O112": 3.21, "In23–O91": 2.86, "O89–Hf173": 3.06, "O97–Hf178": 2.91, "O109–Hf147": 3.24}}, {"eV_higher": 0.87, "net_spin_moment_mu_B": 0, "new_bonds_angstrom": {"Ga12–O237": 2.19, "Ga12–O261": 1.95, "In23–O79": 2.45, "Zn51–O261": 2.09, "Zn57–O261": 2.16, "O64–Hf173": 2.2, "O89–Hf174": 2.22, "O113–Hf147": 2.38, "Hf144–O261": 2.73, "Hf178–O261": 2.28}, "broken_bonds_angstrom": {"Ga12–O112": 3.05, "In23–O91": 2.95, "Zn51–O209": 3.06, "O89–Hf173": 3.03, "O109–Hf147": 3.18}}, {"eV_higher": 1.02, "net_spin_moment_mu_B": 0, "new_bonds_angstrom": {"In28–O257": 2.14, "Zn51–O261": 1.95, "Hf174–O261": 2.03, "Hf178–O261": 2.05}, "broken_bonds_angstrom": {"Ga2–O91": 2.61, "Ga2–O195": 2.72, "In28–O90": 3.55, "In28–O132": 2.66, "Zn51–O209": 2.7, "O97–Hf178": 2.89}}, {"eV_higher": 1.12, "net_spin_moment_mu_B": 0, "new_bonds_angstrom": {"Zn57–O261": 1.96, "O64–Hf173": 2.21, "O89–Hf174": 2.27, "O113–Hf147": 2.33, "Hf144–O261": 2.28, "Hf178–O261": 2.07}, "broken_bonds_angstrom": {"Zn57–O193": 2.6, "O89–Hf173": 3.08, "O97–Hf178": 2.89, "O109–Hf147": 3.27}}]}}], "to_add_to_HSE06's_formation_energies_eV": {"with O from amorphous HfO₂ that is in equilibrium with the element Hf": 5.2}, "charges_tried_and_not_held": {"r²SCAN": {"+2": "a hole lay in the stack's own filled states, wholly or in part"}}, "agreement_of_the_functionals": {"formation_energies_of_one_sign": "4 of 5"}, "run_times": ["r²SCAN relaxation in our DFT code, 30 runs (260 to 261 atoms): 190 to 2,519 s each on 16 vCPUs (AMD EPYC, AMD EPYC 9755, Intel Xeon, Intel Xeon 6975P-C).", "search of the defect's forms with the learned potential PET-MAD, 2 runs (261 atoms): 533 to 765 s each on 16 vCPUs (AMD EPYC, Intel Xeon).", "r²SCAN single point with a search for lower states in our DFT code, 6 runs (260 to 261 atoms): 189 to 1,169 s each on 32 vCPUs (AMD EPYC, Intel Xeon).", "r²SCAN rough single points on the proposed forms in our DFT code, 8 runs (261 atoms): 195 to 469 s each on 16 vCPUs (AMD EPYC, AMD EPYC 9755, Intel Xeon, Intel Xeon 6975P-C).", "relaxations with a learned potential, and not DFT, 9 runs (261 atoms): 8 to 17 s each on one shared H100.", "r²SCAN single point with a search for lower states in our DFT code, 5 runs (261 atoms): 18 to 147 s each on one H100.", "r²SCAN relaxation in our DFT code, 19 runs (260 to 261 atoms): 14 to 38 s each on one H100.", "HSE06 relaxation in our DFT code (260 atoms): 405 s on 32 vCPUs (AMD EPYC).", "HSE06 single point with a search for lower states in our DFT code (260 atoms): 1,134 s on 32 vCPUs (AMD EPYC).", "HSE06 relaxation in our DFT code, 13 runs (261 to 521 atoms): 24 to 293 s each on one H100.", "HSE06 single point with a search for lower states in our DFT code, 10 runs (261 atoms): 63 to 235 s each on one H100.", "HISS single point with a search for lower states in our DFT code, 5 runs (261 atoms): 85 to 180 s each on one H100.", "HISS single point with a search for lower states in our DFT code (260 atoms): 1,857 s on 32 vCPUs (Intel Xeon).", "TASK single point with a search for lower states in our DFT code, 5 runs (261 atoms): 18 to 58 s each on one H100.", "TASK single point with a search for lower states in our DFT code (260 atoms): 219 s on 32 vCPUs (AMD EPYC).", "HSE06 relaxation in our DFT code (520 atoms): 54 s on one H200."]}